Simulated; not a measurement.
{"formula": "GdF3", "space_group": "Pnma", "property": "electronic permittivity and Born charges", "method": {"name": "HSE06 perturbation theory, with the ions held, on the structure from r²SCAN, in its magnetic order", "program": "dft", "known_error": "In our tests of HSE06 on 15 magnetic insulators, beside four in which it gave no value or didn't finish, the electronic permittivity was typically 6% from the measured one, and no crystal's mean error was much over 10%, except in two compounds of Eu, whose values were 20 and 51% too high."}, "notes": ["The indices and the reflectance, at normal incidence, hold well below the gap and above the vibrations, and the polarisability is by Clausius and Mossotti's relation. A single permittivity is a mean over directions, and the single index and the reflectance follow from the mean electronic permittivity. The principal indices are listed lowest first, and the birefringence is their spread.", "Tensors have x along a and y in the plane of a and b, and a Born tensor is that of the atom at its site's listed position, with a row for each direction of the field. An element's sites are numbered in the structure's order.", "The structure's stability wasn't tested in HSE06.", "The remaining notes are on the crystal's structure and ground state.", "The gap of a halide in r²SCAN is typically 25 to 35% too narrow, by our tests.", "r²SCAN can choose the wrong magnetic order, or give one to a crystal that really has none."], "caution": "The crystal's structure or ground state is in some doubt; see the notes after the results.", "structure": {"cell": {"a": 6.561, "b": 6.982, "c": 4.387}, "sites": [["Gd", "4c", 0.1314, 0.25, 0.0647], ["F", "4c", 0.4798, 0.25, 0.9199], ["F", "8d", 0.1653, 0.564, 0.8878]], "relaxed_in": "r²SCAN", "starting_structure": "a calculated one from the Open Quantum Materials Database"}, "values": {"electronic_permittivity": 2.57, "refractive_index": 1.6, "principal_refractive_indices": [1.583, 1.605, 1.619], "birefringence": 0.036, "reflectance_below_the_gap": 0.054, "electronic_polarisability_Å3_per_formula_unit": 4.12, "electronic_permittivity_tensor": [[2.62, 0, 0], [0, 2.57, 0], [0, 0, 2.51]], "born_charges_e": [{"site": "Gd", "mean": 3.9, "tensor": [[4.04, 0, 0.26], [0, 3.96, 0], [0.16, 0, 3.71]]}, {"site": "F1", "mean": -1.29, "tensor": [[-1.45, 0, 0.2], [0, -0.73, 0], [0.22, 0, -1.68]]}, {"site": "F2", "mean": -1.31, "tensor": [[-1.29, 0.02, 0.25], [0.01, -1.61, 0.35], [0.27, 0.35, -1.01]]}]}, "measured": ["Measured: refractive index 1.581 (at 589 nm, middle principal value).", "Measured: refractive index 1.598 (at 589 nm, greatest principal value).", "Measured: refractive index 1.586 (at 589 nm, middle principal value)."], "ground_state": {"method": "r²SCAN", "program": "dft", "energy_above_hull_meV_per_atom": 0, "magnetic_order": "ferromagnetic", "kind_of_order_is_decided_in_this_method": false}, "notes_on_the_results": {"notes": ["The remaining notes are on the crystal's structure and ground state.", "The magnetic order is undecided, since the lowest states are too close to rank with confidence.", "The gap depends on the order: in r²SCAN and on the same k-points, another state, with opposed spins and no net moment, has a gap that is 0.13 eV wider."]}, "run_times": {"this_property": ["HSE06 single point (16 atoms, 16 k-points, spin-polarised): 23 s on 16 vCPUs (AMD EPYC).", "HSE06 DFPT permittivity and Born charges with their ground state (16 atoms, 16 k-points, further k-points of its own for the field's response, spin-polarised): 4.0 min on 16 vCPUs (AMD EPYC).", "Together these used 69 vCPU-minutes."]}}